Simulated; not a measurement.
{"formula": "Mg4Pt", "space_group": "Pbam", "property": "orbital make-up of the electronic states", "method": {"name": "r²SCAN, with Löwdin's projections of the states", "program": "our DFT code", "known_error": "In our tests on 61 crystals, our DFT code and VASP agreed within 0.05 eV on a centre and 1 point on a share nine times in ten, but another choice of orbitals often changes a share by 10 to 60% of itself, and typically moves a centre by 0.1 eV, or by 0.3 for an early metal's d and 0.7 for a metal's p."}, "notes": ["Our DFT code projects the states on free atoms' orbitals, made orthogonal by Löwdin's method, and our own script averages over energy, so counts and shares are approximate.", "A shell's centre is the mean energy of the middle 80% of its filled states, over all its element's atoms, and its marks are the means around their 10% and 90% points. Its count includes its share of the bonds, so a formally empty shell has one too.", "Energies are from the Fermi level, and states are counted down to −12 eV. A shell may have gaps between its marks, so its centre is a mean and needn't be a level. Weight in a distant band can pull a mark far out, and the centre too.", "Densities of states are of both spins, and are converged to about 5%, except beside narrow peaks and in dips. Those at the Fermi level are averaged over about 0.1 eV, so beside a steep edge they take in its tail.", "These states are calculated without spin–orbit coupling, which would split Pt 5d."], "caution": "Some of these results are doubtful; see the notes after them.", "values": {"filled_shells": {"Pt 5d": {"electrons_per_atom": 9.5, "centre_eV": -3.53, "lower_mark_eV": -4.2, "upper_mark_eV": -2.6}}, "states_at_the_fermi_level_per_eV_per_atom": 0.38, "mean_states_per_eV_per_atom_in_ranges_from_the_fermi_level": {"−1.5 to 0 eV": 0.36, "−0.3 to 0 eV": 0.39, "0 to 0.3 eV": 0.37, "0 to 1.5 eV": 0.35}, "shares_at_the_fermi_level_percent": {"Pt 5d": 7, "the rest": 93}, "states_at_the_fermi_level_per_eV_per_atom_of_its_element": {"Pt 5d": 0.13}}, "structure": {"cell": {"a": 5.599, "b": 7.971, "c": 4.629}, "sites": [["Mg", "4g", 0.0939, 0.3258, 0], ["Mg", "4h", 0.2322, 0.0753, 0.5], ["Pt", "2a", 0, 0, 0]], "relaxed_in": "r²SCAN", "starting_structure": "a calculated one from the Alexandria database"}, "ground_state": {"method": "r²SCAN", "program": "our DFT code", "energy_above_hull_meV_per_atom": 93, "magnetic_order": "none"}, "notes_on_the_results": {"notes": ["Within 1.5 eV of the Fermi level the density of states, per eV and atom and averaged over about 0.1 eV, is highest (0.42) at the upper end of that range. Within 1.5 eV of the Fermi level it is lowest (0.29) at +0.75 eV.", "The rest of the states lies in shells that aren't named, such as most elements' outer s, or in no orbital, as between the atoms. At the Fermi level it is so large that the named shells are a poor description. Most metals' empty p shells aren't projected on, so their neighbours' counts and shares take in part of that weight."]}, "run_times": {"this_property": ["Our DFT code, r²SCAN single point with density of states (10 atoms, 280 k-points, 1,512-point k-mesh for the density of states): 15 s on 16 vCPUs (AMD EPYC)."]}}